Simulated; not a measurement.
{"material": "amorphous Ba₂In₂O₅ on 4H-SiC", "family": "amorphous insulators on GaN and silicon carbide", "design": {"channel": "4H-SiC", "host": "In", "guest": "Ba", "share": 0.5, "nitrogen": 0}, "what": "one periodic stack of amorphous Ba₂In₂O₅ and 4H-SiC(0001), with two interfaces", "formula": "Ba22In22C120H24O67Si120", "method": "Quenched from the melt with the learned potential PET-MAD, and partly relaxed in r²SCAN with the channel's inner planes held. The barriers use this stack's line-up, HSE06 edges for the channel, and dielectric-dependent PBE0 edges for the vibrating glass. The channel is two mirrored halves, whose backs are capped with hydrogen and face each other across a gap.", "check_against_measurements": {"summary": "Barriers for holes were compared with 18 photoemission values from three groups, mostly of simple oxides on GaN. A change of insulator within one group's values was 0.63 eV off, against 1.03 eV for predicting no change, but among the metal oxides alone it was hardly better than predicting no change. Barriers for electrons failed the same check (1.6 eV off, no better than no change), and oxynitrides, the interface's own dipole and the other properties are unchecked.", "properties": {"barrier for holes": {"bar": "missed, with an error in a change of 0.63 eV, where 0.5 was allowed and predicting no change gives 1.03", "least_change_taken_as_resolved": "0.65 eV"}}, "failed": {"barrier for electrons": "an error in a change of 1.63 eV, against a bar of 0.50 and 1.60 for predicting no change"}}, "caveats": ["The hybrid's gaps of these glasses can miss those of real films by about 2 eV either way. Silica's is 9.9 eV against a measured 8.9 (Afanas'ev and Stesmans, 2000), and MgO's barriers on GaN are 2.3 eV for holes and 0.1 for electrons, against a measured 1.2 and 2.8 (Supardan and colleagues, 2019)."], "caution": "Some of these results are doubtful; see the notes after them.", "quench_ps": 13.8, "barriers_ev": {"electrons": -1.677, "holes": 2.334}, "r2scan_gap_at_one_k_point_ev": 0.066, "largest_force_left_ev_angstrom": 0.052, "structure_from_learned_potential": {"lattice_angstrom": [[9.228, 5.328, 0.0], [-9.228, 5.328, 0.0], [0.0, 0.0, 50.352]], "sites_fractional": [["Si", 0.0042, 0.5038, 0.5445], ["Si", 0.1654, 0.8296, 0.5456], ["Si", 0.9958, 0.9936, 0.5452], ["Si", 0.1704, 0.3326, 0.5456], ["Si", 0.3352, 0.6665, 0.546], ["Si", 0.3333, 0.1636, 0.5469], ["Si", 0.5015, 0.4983, 0.545], ["Si", 0.6723, 0.8417, 0.5446], ["Si", 0.5077, 0.005, 0.5452], ["Si", 0.6703, 0.3376, 0.5454], ["Si", 0.8356, 0.6687, 0.5339], ["Si", 0.8404, 0.1726, 0.5453], ["C", 0.1708, 0.6678, 0.5319], ["C", 0.3348, 0.9982, 0.5329], ["C", 0.166, 0.1628, 0.5328], ["C", 0.3367, 0.501, 0.5323], ["C", 0.5022, 0.8342, 0.5323], ["C", 0.5006, 0.3324, 0.5324], ["C", 0.6676, 0.6697, 0.5317], ["C", 0.8358, 0.0036, 0.5315], ["C", 0.6725, 0.172, 0.532], ["C", 0.8361, 0.5015, 0.5305], ["C", 0.0034, 0.834, 0.5302], ["C", 0.0049, 0.337, 0.532], ["Si", 0.1684, 0.667, 0.4948], ["Si", 0.3338, 0.9997, 0.4953], ["Si", 0.1666, 0.1663, 0.4953], ["Si", 0.3332, 0.4996, 0.495], ["Si", 0.4999, 0.8337, 0.4949], ["Si", 0.4988, 0.332, 0.4951], ["Si", 0.6651, 0.6672, 0.4935], ["Si", 0.8337, 0.0015, 0.4946], ["Si", 0.6673, 0.1673, 0.4949], ["Si", 0.8337, 0.4986, 0.4932], ["Si", 0.0024, 0.8351, 0.4931], ["Si", 0.0012, 0.3338, 0.4949], ["C", 0.1667, 0.5, 0.4819], ["C", 0.3333, 0.8333, 0.4819], ["C", 0.1667, 1.0, 0.4819], ["C", 0.3333, 0.3333, 0.4819], ["C", 0.5, 0.6667, 0.4819], ["C", 0.5, 0.1667, 0.4819], ["C", 0.6667, 0.5, 0.4819], ["C", 0.8333, 0.8333, 0.4819], ["C", 0.6667, 1.0, 0.4819], ["C", 0.8333, 0.3333, 0.4819], ["C", 0.0, 0.6667, 0.4819], ["C", 0.0, 0.1667, 0.4819], ["Si", 0.1667, 0.5, 0.4442], ["Si", 0.3333, 0.8333, 0.4442], ["Si", 0.1667, 1.0, 0.4442], ["Si", 0.3333, 0.3333, 0.4442], ["Si", 0.5, 0.6667, 0.4442], ["Si", 0.5, 0.1667, 0.4442], ["Si", 0.6667, 0.5, 0.4442], ["Si", 0.8333, 0.8333, 0.4442], ["Si", 0.6667, 1.0, 0.4442], ["Si", 0.8333, 0.3333, 0.4442], ["Si", 0.0, 0.6667, 0.4442], ["Si", 0.0, 0.1667, 0.4442], ["C", 0.1667, 0.6667, 0.4317], ["C", 0.3333, 0.0, 0.4317], ["C", 0.1667, 0.1667, 0.4317], ["C", 0.3333, 0.5, 0.4317], ["C", 0.5, 0.8333, 0.4317], ["C", 0.5, 0.3333, 0.4317], ["C", 0.6667, 0.6667, 0.4317], ["C", 0.8333, 0.0, 0.4317], ["C", 0.6667, 0.1667, 0.4317], ["C", 0.8333, 0.5, 0.4317], ["C", 0.0, 0.8333, 0.4317], ["C", 0.0, 0.3333, 0.4317], ["Si", 0.1667, 0.6667, 0.3942], ["Si", 0.3333, 0.0, 0.3942], ["Si", 0.1667, 0.1667, 0.3942], ["Si", 0.3333, 0.5, 0.3942], ["Si", 0.5, 0.8333, 0.3942], ["Si", 0.5, 0.3333, 0.3942], ["Si", 0.6667, 0.6667, 0.3942], ["Si", 0.8333, 0.0, 0.3942], ["Si", 0.6667, 0.1667, 0.3942], ["Si", 0.8333, 0.5, 0.3942], ["Si", 0.0, 0.8333, 0.3942], ["Si", 0.0, 0.3333, 0.3942], ["C", 1.0, 0.5, 0.3818], ["C", 0.1667, 0.8333, 0.3818], ["C", 0.0, 0.0, 0.3818], ["C", 0.1667, 0.3333, 0.3818], ["C", 0.3333, 0.6667, 0.3818], ["C", 0.3333, 0.1667, 0.3818], ["C", 0.5, 0.5, 0.3818], ["C", 0.6667, 0.8333, 0.3818], ["C", 0.5, 1.0, 0.3818], ["C", 0.6667, 0.3333, 0.3818], ["C", 0.8333, 0.6667, 0.3818], ["C", 0.8333, 0.1667, 0.3818], ["Si", 1.0, 0.5, 0.3442], ["Si", 0.1667, 0.8333, 0.3442], ["Si", 0.0, 0.0, 0.3442], ["Si", 0.1667, 0.3333, 0.3442], ["Si", 0.3333, 0.6667, 0.3442], ["Si", 0.3333, 0.1667, 0.3442], ["Si", 0.5, 0.5, 0.3442], ["Si", 0.6667, 0.8333, 0.3442], ["Si", 0.5, 1.0, 0.3442], ["Si", 0.6667, 0.3333, 0.3442], ["Si", 0.8333, 0.6667, 0.3442], ["Si", 0.8333, 0.1667, 0.3442], ["C", 0.1667, 0.6667, 0.3317], ["C", 0.3333, 0.0, 0.3317], ["C", 0.1667, 0.1667, 0.3317], ["C", 0.3333, 0.5, 0.3317], ["C", 0.5, 0.8333, 0.3317], ["C", 0.5, 0.3333, 0.3317], ["C", 0.6667, 0.6667, 0.3317], ["C", 0.8333, 0.0, 0.3317], ["C", 0.6667, 0.1667, 0.3317], ["C", 0.8333, 0.5, 0.3317], ["C", 0.0, 0.8333, 0.3317], ["C", 0.0, 0.3333, 0.3317], ["H", 0.1667, 0.6667, 0.3105], ["H", 0.3333, 0.0, 0.3105], ["H", 0.1667, 0.1667, 0.3105], ["H", 0.3333, 0.5, 0.3105], ["H", 0.5, 0.8333, 0.3105], ["H", 0.5, 0.3333, 0.3105], ["H", 0.6667, 0.6667, 0.3105], ["H", 0.8333, 0.0, 0.3105], ["H", 0.6667, 0.1667, 0.3105], ["H", 0.8333, 0.5, 0.3105], ["H", 0.0, 0.8333, 0.3105], ["H", 0.0, 0.3333, 0.3105], ["Si", 0.997, 0.5066, 0.9991], ["Si", 0.1782, 0.8346, 0.9986], ["Si", 0.0001, 0.9998, 0.9973], ["Si", 0.1674, 0.3292, 0.9991], ["Si", 0.3266, 0.6582, 0.9996], ["Si", 0.3327, 0.1618, 0.9998], ["Si", 0.4985, 0.4986, 0.9991], ["Si", 0.663, 0.833, 0.999], ["Si", 0.5048, 0.0064, 0.9992], ["Si", 0.6658, 0.3379, 0.9994], ["Si", 0.8282, 0.6677, 0.9986], ["Si", 0.8348, 0.1724, 0.0004], ["C", 0.1658, 0.6656, 0.0132], ["C", 0.3377, 0.0001, 0.0133], ["C", 0.164, 0.1624, 0.0124], ["C", 0.3324, 0.4963, 0.0128], ["C", 0.497, 0.8328, 0.0116], ["C", 0.4984, 0.3333, 0.0127], ["C", 0.6639, 0.6682, 0.0124], ["C", 0.8328, 0.0006, 0.0115], ["C", 0.6688, 0.1714, 0.013], ["C", 0.8307, 0.5035, 0.0127], ["C", 0.0027, 0.8337, 0.0105], ["C", 0.002, 0.3378, 0.012], ["Si", 0.1664, 0.6665, 0.0497], ["Si", 0.3341, 0.9997, 0.0498], ["Si", 0.1658, 0.1655, 0.0493], ["Si", 0.3331, 0.499, 0.0496], ["Si", 0.4992, 0.8332, 0.0492], ["Si", 0.4996, 0.3334, 0.0495], ["Si", 0.666, 0.6668, 0.0495], ["Si", 0.8336, 0.9999, 0.0492], ["Si", 0.6667, 0.1676, 0.0498], ["Si", 0.833, 0.5009, 0.0495], ["Si", 0.0009, 0.8337, 0.0486], ["Si", 0.0008, 0.3346, 0.0493], ["C", 0.1667, 0.5, 0.0624], ["C", 0.3333, 0.8333, 0.0624], ["C", 0.1667, 1.0, 0.0624], ["C", 0.3333, 0.3333, 0.0624], ["C", 0.5, 0.6667, 0.0624], ["C", 0.5, 0.1667, 0.0624], ["C", 0.6667, 0.5, 0.0624], ["C", 0.8333, 0.8333, 0.0624], ["C", 0.6667, 1.0, 0.0624], ["C", 0.8333, 0.3333, 0.0624], ["C", 0.0, 0.6667, 0.0624], ["C", 0.0, 0.1667, 0.0624], ["Si", 0.1667, 0.5, 0.1], ["Si", 0.3333, 0.8333, 0.1], ["Si", 0.1667, 1.0, 0.1], ["Si", 0.3333, 0.3333, 0.1], ["Si", 0.5, 0.6667, 0.1], ["Si", 0.5, 0.1667, 0.1], ["Si", 0.6667, 0.5, 0.1], ["Si", 0.8333, 0.8333, 0.1], ["Si", 0.6667, 1.0, 0.1], ["Si", 0.8333, 0.3333, 0.1], ["Si", 0.0, 0.6667, 0.1], ["Si", 0.0, 0.1667, 0.1], ["C", 0.1667, 0.6667, 0.1125], ["C", 0.3333, 0.0, 0.1125], ["C", 0.1667, 0.1667, 0.1125], ["C", 0.3333, 0.5, 0.1125], ["C", 0.5, 0.8333, 0.1125], ["C", 0.5, 0.3333, 0.1125], ["C", 0.6667, 0.6667, 0.1125], ["C", 0.8333, 0.0, 0.1125], ["C", 0.6667, 0.1667, 0.1125], ["C", 0.8333, 0.5, 0.1125], ["C", 0.0, 0.8333, 0.1125], ["C", 0.0, 0.3333, 0.1125], ["Si", 0.1667, 0.6667, 0.15], ["Si", 0.3333, 0.0, 0.15], ["Si", 0.1667, 0.1667, 0.15], ["Si", 0.3333, 0.5, 0.15], ["Si", 0.5, 0.8333, 0.15], ["Si", 0.5, 0.3333, 0.15], ["Si", 0.6667, 0.6667, 0.15], ["Si", 0.8333, 0.0, 0.15], ["Si", 0.6667, 0.1667, 0.15], ["Si", 0.8333, 0.5, 0.15], ["Si", 0.0, 0.8333, 0.15], ["Si", 0.0, 0.3333, 0.15], ["C", 1.0, 0.5, 0.1624], ["C", 0.1667, 0.8333, 0.1624], ["C", 0.0, 0.0, 0.1624], ["C", 0.1667, 0.3333, 0.1624], ["C", 0.3333, 0.6667, 0.1624], ["C", 0.3333, 0.1667, 0.1624], ["C", 0.5, 0.5, 0.1624], ["C", 0.6667, 0.8333, 0.1624], ["C", 0.5, 1.0, 0.1624], ["C", 0.6667, 0.3333, 0.1624], ["C", 0.8333, 0.6667, 0.1624], ["C", 0.8333, 0.1667, 0.1624], ["Si", 1.0, 0.5, 0.2], ["Si", 0.1667, 0.8333, 0.2], ["Si", 0.0, 0.0, 0.2], ["Si", 0.1667, 0.3333, 0.2], ["Si", 0.3333, 0.6667, 0.2], ["Si", 0.3333, 0.1667, 0.2], ["Si", 0.5, 0.5, 0.2], ["Si", 0.6667, 0.8333, 0.2], ["Si", 0.5, 1.0, 0.2], ["Si", 0.6667, 0.3333, 0.2], ["Si", 0.8333, 0.6667, 0.2], ["Si", 0.8333, 0.1667, 0.2], ["C", 0.1667, 0.6667, 0.2125], ["C", 0.3333, 0.0, 0.2125], ["C", 0.1667, 0.1667, 0.2125], ["C", 0.3333, 0.5, 0.2125], ["C", 0.5, 0.8333, 0.2125], ["C", 0.5, 0.3333, 0.2125], ["C", 0.6667, 0.6667, 0.2125], ["C", 0.8333, 0.0, 0.2125], ["C", 0.6667, 0.1667, 0.2125], ["C", 0.8333, 0.5, 0.2125], ["C", 0.0, 0.8333, 0.2125], ["C", 0.0, 0.3333, 0.2125], ["H", 0.1667, 0.6667, 0.2338], ["H", 0.3333, 0.0, 0.2338], ["H", 0.1667, 0.1667, 0.2338], ["H", 0.3333, 0.5, 0.2338], ["H", 0.5, 0.8333, 0.2338], ["H", 0.5, 0.3333, 0.2338], ["H", 0.6667, 0.6667, 0.2338], ["H", 0.8333, 0.0, 0.2338], ["H", 0.6667, 0.1667, 0.2338], ["H", 0.8333, 0.5, 0.2338], ["H", 0.0, 0.8333, 0.2338], ["H", 0.0, 0.3333, 0.2338], ["O", 0.9589, 0.3591, 0.691], ["O", 0.8082, 0.168, 0.9163], ["In", 0.3517, 0.5605, 0.8802], ["O", 0.5667, 0.774, 0.6813], ["Ba", 0.3423, 0.2864, 0.9337], ["O", 0.0461, 0.8877, 0.8844], ["Ba", 0.9225, 0.6787, 0.7573], ["In", 0.1546, 0.6032, 0.8185], ["In", 0.8344, 0.6435, 0.8236], ["O", 0.6928, 0.3689, 0.5763], ["In", 0.1492, 0.0979, 0.863], ["Ba", 0.7395, 0.5096, 0.6888], ["O", 0.7373, 0.4332, 0.7345], ["O", 0.6777, 0.8472, 0.5769], ["O", 0.7054, 0.6875, 0.8485], ["In", 0.5506, 0.9388, 0.6597], ["Ba", 0.8508, 0.9281, 0.6864], ["O", 0.9352, 0.8343, 0.8017], ["O", 0.7139, 0.253, 0.8532], ["In", 0.7051, 0.9006, 0.7646], ["O", 0.9652, 0.7566, 0.7028], ["Ba", 0.0156, 0.7718, 0.936], ["O", 0.2992, 0.0248, 0.8562], ["O", 0.0131, 0.6493, 0.8421], ["O", 0.6222, 0.1358, 0.6349], ["O", 0.6138, 0.6853, 0.7558], ["Ba", 0.1023, 0.4441, 0.9373], ["O", 0.972, 0.9516, 0.5758], ["O", 0.8861, 0.0955, 0.7852], ["O", 0.1386, 0.9746, 0.7561], ["Ba", 0.5477, 0.0321, 0.8752], ["In", 0.4677, 0.9709, 0.7139], ["O", 0.6698, 0.0868, 0.6909], ["O", 0.6592, 0.8345, 0.9661], ["In", 0.1643, 0.9355, 0.7165], ["O", 0.2567, 0.7944, 0.7223], ["O", 0.1359, 0.1359, 0.8197], ["O", 0.6048, 0.6047, 0.6292], ["O", 0.1752, 0.3323, 0.5774], ["Ba", 0.3453, 0.6788, 0.7576], ["O", 0.9936, 0.5152, 0.5759], ["O", 0.6657, 0.3473, 0.9676], ["O", 0.2065, 0.8341, 0.9674], ["O", 0.5407, 0.1986, 0.9098], ["O", 0.5335, 0.8498, 0.6227], ["Ba", 0.1855, 0.3331, 0.6966], ["Ba", 0.8064, 0.2387, 0.7317], ["O", 0.218, 0.6703, 0.8944], ["Ba", 0.2303, 0.9475, 0.803], ["O", 0.1977, 0.3201, 0.7616], ["Ba", 0.1005, 0.122, 0.6102], ["In", 0.8178, 0.8085, 0.8829], ["In", 0.0456, 0.1, 0.7589], ["O", 0.7545, 0.6179, 0.907], ["O", 0.1373, 0.8142, 0.5769], ["In", 0.8312, 0.0203, 0.9436], ["In", 0.703, 0.0466, 0.6042], ["O", 0.3343, 0.1589, 0.5788], ["Ba", 0.5318, 0.3297, 0.6142], ["Ba", 0.9526, 0.2891, 0.8729], ["O", 0.395, 0.1202, 0.715], ["In", 0.8182, 0.2608, 0.6579], ["O", 0.3124, 0.6347, 0.9681], ["Ba", 0.7573, 0.2553, 0.8064], ["Ba", 0.1299, 0.6509, 0.6779], ["O", 0.1402, 0.0827, 0.6906], ["Ba", 0.4177, 0.8163, 0.9363], ["In", 0.876, 0.9726, 0.8196], ["O", 0.4557, 0.3931, 0.6801], ["O", 0.3292, 0.7863, 0.837], ["In", 0.518, 0.6794, 0.5993], ["O", 0.8732, 0.4724, 0.6434], ["O", 0.5623, 0.97, 0.7509], ["O", 0.3292, 0.1439, 0.9687], ["O", 0.8807, 0.1288, 0.6368], ["O", 0.8565, 0.1786, 0.5773], ["O", 0.2213, 0.3048, 0.8795], ["Ba", 0.332, 0.9355, 0.6103], ["O", 0.732, 0.4778, 0.7974], ["O", 0.5279, 0.0227, 0.9672], ["In", 0.641, 0.653, 0.9396], ["O", 0.5279, 0.0167, 0.577], ["O", 0.1679, 0.3164, 0.9674], ["O", 0.8107, 0.6718, 0.9667], ["O", 0.3582, 0.9294, 0.672], ["In", 0.4954, 0.7049, 0.8327], ["In", 0.1769, 0.7987, 0.8679], ["O", 0.3068, 0.1334, 0.6365], ["O", 0.9882, 0.9947, 0.9644], ["O", 0.0277, 0.3771, 0.8215], ["O", 0.5004, 0.4984, 0.967], ["O", 0.8716, 0.0131, 0.7333], ["O", 0.9891, 0.5209, 0.9675], ["O", 0.9078, 0.0231, 0.8597], ["O", 0.5211, 0.5144, 0.5768], ["O", 0.2552, 0.5149, 0.6566], ["O", 0.3341, 0.5518, 0.8055], ["Ba", 0.5345, 0.4266, 0.7605], ["O", 0.4378, 0.5677, 0.9166], ["In", 0.3552, 0.1497, 0.6751], ["In", 0.6668, 0.2031, 0.9423], ["Ba", 0.8686, 0.6331, 0.599], ["O", 0.3355, 0.6633, 0.5786], ["O", 0.648, 0.8775, 0.8094], ["In", 0.4703, 0.5799, 0.6608], ["In", 0.1766, 0.3311, 0.8038], ["Ba", 0.0917, 0.4401, 0.6113], ["Ba", 0.6076, 0.4054, 0.8777], ["O", 0.8349, 0.1811, 0.9679], ["O", 0.141, 0.687, 0.7828], ["O", 0.7269, 0.8599, 0.9148]]}, "structure_after_r2scan": {"lattice_angstrom": [[9.228, 5.328, 0.0], [-9.228, 5.328, 0.0], [0.0, 0.0, 50.352]], "sites_fractional": [["Si", 0.0015, 0.5007, 0.544], ["Si", 0.1634, 0.8268, 0.5455], ["Si", 0.9958, 0.9927, 0.5451], ["Si", 0.1692, 0.3335, 0.5455], ["Si", 0.3354, 0.667, 0.5453], ["Si", 0.3308, 0.1637, 0.5467], ["Si", 0.5013, 0.4999, 0.545], ["Si", 0.6713, 0.8414, 0.5448], ["Si", 0.5043, 0.004, 0.5452], ["Si", 0.6676, 0.3357, 0.5455], ["Si", 0.8342, 0.6683, 0.5343], ["Si", 0.8387, 0.1703, 0.5456], ["C", 0.169, 0.6655, 0.5318], ["C", 0.3321, 0.9972, 0.5332], ["C", 0.1643, 0.1632, 0.5329], ["C", 0.3357, 0.5004, 0.5323], ["C", 0.5014, 0.8345, 0.5324], ["C", 0.4985, 0.3318, 0.5327], ["C", 0.6666, 0.6698, 0.5318], ["C", 0.835, 0.0024, 0.5317], ["C", 0.6704, 0.17, 0.5324], ["C", 0.8335, 0.5001, 0.5308], ["C", 0.0027, 0.8329, 0.5303], ["C", 0.0026, 0.3345, 0.5321], ["Si", 0.1682, 0.6668, 0.4946], ["Si", 0.3333, 0.9994, 0.4953], ["Si", 0.1662, 0.1664, 0.4952], ["Si", 0.3332, 0.4995, 0.4948], ["Si", 0.5002, 0.834, 0.4948], ["Si", 0.4987, 0.3321, 0.4951], ["Si", 0.6654, 0.6673, 0.4935], ["Si", 0.8338, 0.0014, 0.4946], ["Si", 0.6673, 0.1672, 0.495], ["Si", 0.8334, 0.4989, 0.4932], ["Si", 0.002, 0.8346, 0.4931], ["Si", 0.0009, 0.3333, 0.4948], ["C", 0.1667, 0.5, 0.4819], ["C", 0.3333, 0.8333, 0.4819], ["C", 0.1667, 1.0, 0.4819], ["C", 0.3333, 0.3333, 0.4819], ["C", 0.5, 0.6667, 0.4819], ["C", 0.5, 0.1667, 0.4819], ["C", 0.6667, 0.5, 0.4819], ["C", 0.8333, 0.8333, 0.4819], ["C", 0.6667, 1.0, 0.4819], ["C", 0.8333, 0.3333, 0.4819], ["C", 0.0, 0.6667, 0.4819], ["C", 0.0, 0.1667, 0.4819], ["Si", 0.1667, 0.5, 0.4442], ["Si", 0.3333, 0.8333, 0.4442], ["Si", 0.1667, 1.0, 0.4442], ["Si", 0.3333, 0.3333, 0.4442], ["Si", 0.5, 0.6667, 0.4442], ["Si", 0.5, 0.1667, 0.4442], ["Si", 0.6667, 0.5, 0.4442], ["Si", 0.8333, 0.8333, 0.4442], ["Si", 0.6667, 1.0, 0.4442], ["Si", 0.8333, 0.3333, 0.4442], ["Si", 0.0, 0.6667, 0.4442], ["Si", 0.0, 0.1667, 0.4442], ["C", 0.1667, 0.6667, 0.4317], ["C", 0.3333, 0.0, 0.4317], ["C", 0.1667, 0.1667, 0.4317], ["C", 0.3333, 0.5, 0.4317], ["C", 0.5, 0.8333, 0.4317], ["C", 0.5, 0.3333, 0.4317], ["C", 0.6667, 0.6667, 0.4317], ["C", 0.8333, 0.0, 0.4317], ["C", 0.6667, 0.1667, 0.4317], ["C", 0.8333, 0.5, 0.4317], ["C", 0.0, 0.8333, 0.4317], ["C", 0.0, 0.3333, 0.4317], ["Si", 0.1667, 0.6667, 0.3942], ["Si", 0.3333, 0.0, 0.3942], ["Si", 0.1667, 0.1667, 0.3942], ["Si", 0.3333, 0.5, 0.3942], ["Si", 0.5, 0.8333, 0.3942], ["Si", 0.5, 0.3333, 0.3942], ["Si", 0.6667, 0.6667, 0.3942], ["Si", 0.8333, 0.0, 0.3942], ["Si", 0.6667, 0.1667, 0.3942], ["Si", 0.8333, 0.5, 0.3942], ["Si", 0.0, 0.8333, 0.3942], ["Si", 0.0, 0.3333, 0.3942], ["C", 1.0, 0.5, 0.3818], ["C", 0.1667, 0.8333, 0.3818], ["C", 0.0, 0.0, 0.3818], ["C", 0.1667, 0.3333, 0.3818], ["C", 0.3333, 0.6667, 0.3818], ["C", 0.3333, 0.1667, 0.3818], ["C", 0.5, 0.5, 0.3818], ["C", 0.6667, 0.8333, 0.3818], ["C", 0.5, 1.0, 0.3818], ["C", 0.6667, 0.3333, 0.3818], ["C", 0.8333, 0.6667, 0.3818], ["C", 0.8333, 0.1667, 0.3818], ["Si", 1.0, 0.5, 0.3442], ["Si", 0.1667, 0.8333, 0.3442], ["Si", 0.0, 0.0, 0.3442], ["Si", 0.1667, 0.3333, 0.3442], ["Si", 0.3333, 0.6667, 0.3442], ["Si", 0.3333, 0.1667, 0.3442], ["Si", 0.5, 0.5, 0.3442], ["Si", 0.6667, 0.8333, 0.3442], ["Si", 0.5, 1.0, 0.3442], ["Si", 0.6667, 0.3333, 0.3442], ["Si", 0.8333, 0.6667, 0.3442], ["Si", 0.8333, 0.1667, 0.3442], ["C", 0.1667, 0.6667, 0.3317], ["C", 0.3333, 0.0, 0.3317], ["C", 0.1667, 0.1667, 0.3317], ["C", 0.3333, 0.5, 0.3317], ["C", 0.5, 0.8333, 0.3317], ["C", 0.5, 0.3333, 0.3317], ["C", 0.6667, 0.6667, 0.3317], ["C", 0.8333, 0.0, 0.3317], ["C", 0.6667, 0.1667, 0.3317], ["C", 0.8333, 0.5, 0.3317], ["C", 0.0, 0.8333, 0.3317], ["C", 0.0, 0.3333, 0.3317], ["H", 0.1667, 0.6667, 0.3105], ["H", 0.3333, 0.0, 0.3105], ["H", 0.1667, 0.1667, 0.3105], ["H", 0.3333, 0.5, 0.3105], ["H", 0.5, 0.8333, 0.3105], ["H", 0.5, 0.3333, 0.3105], ["H", 0.6667, 0.6667, 0.3105], ["H", 0.8333, 0.0, 0.3105], ["H", 0.6667, 0.1667, 0.3105], ["H", 0.8333, 0.5, 0.3105], ["H", 0.0, 0.8333, 0.3105], ["H", 0.0, 0.3333, 0.3105], ["Si", 0.9971, 0.5069, 0.9992], ["Si", 0.1778, 0.8353, 0.9987], ["Si", 0.9993, 0.9995, 0.9972], ["Si", 0.1679, 0.3301, 0.9991], ["Si", 0.326, 0.658, 0.9997], ["Si", 0.3329, 0.163, 0.9997], ["Si", 0.4988, 0.499, 0.999], ["Si", 0.662, 0.8317, 0.9991], ["Si", 0.5039, 0.0047, 0.9991], ["Si", 0.6659, 0.337, 0.9992], ["Si", 0.8279, 0.6667, 0.9987], ["Si", 0.8347, 0.1721, 0.0002], ["C", 0.1643, 0.6642, 0.0134], ["C", 0.3365, 0.9984, 0.0133], ["C", 0.1626, 0.161, 0.0123], ["C", 0.3315, 0.4946, 0.0129], ["C", 0.4947, 0.8303, 0.0116], ["C", 0.4971, 0.3317, 0.0125], ["C", 0.6626, 0.6665, 0.0124], ["C", 0.8311, 0.9993, 0.0113], ["C", 0.6671, 0.1693, 0.0126], ["C", 0.829, 0.5013, 0.0127], ["C", 0.0013, 0.832, 0.0104], ["C", 0.0012, 0.3366, 0.0119], ["Si", 0.1667, 0.667, 0.05], ["Si", 0.3344, 0.0003, 0.05], ["Si", 0.1661, 0.1658, 0.0495], ["Si", 0.3335, 0.4994, 0.0499], ["Si", 0.4992, 0.8332, 0.0494], ["Si", 0.5, 0.3337, 0.0497], ["Si", 0.6662, 0.6668, 0.0497], ["Si", 0.8336, 0.0001, 0.0493], ["Si", 0.6669, 0.1677, 0.0498], ["Si", 0.833, 0.5007, 0.0497], ["Si", 0.0011, 0.8337, 0.0488], ["Si", 0.001, 0.3349, 0.0494], ["C", 0.1667, 0.5, 0.0624], ["C", 0.3333, 0.8333, 0.0624], ["C", 0.1667, 1.0, 0.0624], ["C", 0.3333, 0.3333, 0.0624], ["C", 0.5, 0.6667, 0.0624], ["C", 0.5, 0.1667, 0.0624], ["C", 0.6667, 0.5, 0.0624], ["C", 0.8333, 0.8333, 0.0624], ["C", 0.6667, 1.0, 0.0624], ["C", 0.8333, 0.3333, 0.0624], ["C", 0.0, 0.6667, 0.0624], ["C", 0.0, 0.1667, 0.0624], ["Si", 0.1667, 0.5, 0.1], ["Si", 0.3333, 0.8333, 0.1], ["Si", 0.1667, 1.0, 0.1], ["Si", 0.3333, 0.3333, 0.1], ["Si", 0.5, 0.6667, 0.1], ["Si", 0.5, 0.1667, 0.1], ["Si", 0.6667, 0.5, 0.1], ["Si", 0.8333, 0.8333, 0.1], ["Si", 0.6667, 1.0, 0.1], ["Si", 0.8333, 0.3333, 0.1], ["Si", 0.0, 0.6667, 0.1], ["Si", 0.0, 0.1667, 0.1], ["C", 0.1667, 0.6667, 0.1125], ["C", 0.3333, 0.0, 0.1125], ["C", 0.1667, 0.1667, 0.1125], ["C", 0.3333, 0.5, 0.1125], ["C", 0.5, 0.8333, 0.1125], ["C", 0.5, 0.3333, 0.1125], ["C", 0.6667, 0.6667, 0.1125], ["C", 0.8333, 0.0, 0.1125], ["C", 0.6667, 0.1667, 0.1125], ["C", 0.8333, 0.5, 0.1125], ["C", 0.0, 0.8333, 0.1125], ["C", 0.0, 0.3333, 0.1125], ["Si", 0.1667, 0.6667, 0.15], ["Si", 0.3333, 0.0, 0.15], ["Si", 0.1667, 0.1667, 0.15], ["Si", 0.3333, 0.5, 0.15], ["Si", 0.5, 0.8333, 0.15], ["Si", 0.5, 0.3333, 0.15], ["Si", 0.6667, 0.6667, 0.15], ["Si", 0.8333, 0.0, 0.15], ["Si", 0.6667, 0.1667, 0.15], ["Si", 0.8333, 0.5, 0.15], ["Si", 0.0, 0.8333, 0.15], ["Si", 0.0, 0.3333, 0.15], ["C", 1.0, 0.5, 0.1624], ["C", 0.1667, 0.8333, 0.1624], ["C", 0.0, 0.0, 0.1624], ["C", 0.1667, 0.3333, 0.1624], ["C", 0.3333, 0.6667, 0.1624], ["C", 0.3333, 0.1667, 0.1624], ["C", 0.5, 0.5, 0.1624], ["C", 0.6667, 0.8333, 0.1624], ["C", 0.5, 1.0, 0.1624], ["C", 0.6667, 0.3333, 0.1624], ["C", 0.8333, 0.6667, 0.1624], ["C", 0.8333, 0.1667, 0.1624], ["Si", 1.0, 0.5, 0.2], ["Si", 0.1667, 0.8333, 0.2], ["Si", 0.0, 0.0, 0.2], ["Si", 0.1667, 0.3333, 0.2], ["Si", 0.3333, 0.6667, 0.2], ["Si", 0.3333, 0.1667, 0.2], ["Si", 0.5, 0.5, 0.2], ["Si", 0.6667, 0.8333, 0.2], ["Si", 0.5, 1.0, 0.2], ["Si", 0.6667, 0.3333, 0.2], ["Si", 0.8333, 0.6667, 0.2], ["Si", 0.8333, 0.1667, 0.2], ["C", 0.1667, 0.6667, 0.2125], ["C", 0.3333, 0.0, 0.2125], ["C", 0.1667, 0.1667, 0.2125], ["C", 0.3333, 0.5, 0.2125], ["C", 0.5, 0.8333, 0.2125], ["C", 0.5, 0.3333, 0.2125], ["C", 0.6667, 0.6667, 0.2125], ["C", 0.8333, 0.0, 0.2125], ["C", 0.6667, 0.1667, 0.2125], ["C", 0.8333, 0.5, 0.2125], ["C", 0.0, 0.8333, 0.2125], ["C", 0.0, 0.3333, 0.2125], ["H", 0.1667, 0.6667, 0.2338], ["H", 0.3333, 0.0, 0.2338], ["H", 0.1667, 0.1667, 0.2338], ["H", 0.3333, 0.5, 0.2338], ["H", 0.5, 0.8333, 0.2338], ["H", 0.5, 0.3333, 0.2338], ["H", 0.6667, 0.6667, 0.2338], ["H", 0.8333, 0.0, 0.2338], ["H", 0.6667, 0.1667, 0.2338], ["H", 0.8333, 0.5, 0.2338], ["H", 0.0, 0.8333, 0.2338], ["H", 0.0, 0.3333, 0.2338], ["O", 0.9238, 0.3524, 0.6901], ["O", 0.7893, 0.1519, 0.9164], ["In", 0.3301, 0.5373, 0.8808], ["O", 0.5328, 0.7744, 0.6827], ["Ba", 0.3368, 0.2827, 0.9334], ["O", 0.0395, 0.8735, 0.8855], ["Ba", 0.8792, 0.6654, 0.7559], ["In", 0.102, 0.5668, 0.8169], ["In", 0.8093, 0.607, 0.8225], ["O", 0.6843, 0.3624, 0.5769], ["In", 0.1405, 0.0869, 0.8613], ["Ba", 0.717, 0.5031, 0.6855], ["O", 0.7014, 0.4264, 0.7319], ["O", 0.6767, 0.8499, 0.5774], ["O", 0.7086, 0.6893, 0.8475], ["In", 0.5305, 0.9469, 0.6595], ["Ba", 0.819, 0.927, 0.6858], ["O", 0.918, 0.8076, 0.8042], ["O", 0.6868, 0.2256, 0.8527], ["In", 0.6648, 0.8844, 0.7646], ["O", 0.9326, 0.7484, 0.7019], ["Ba", 0.0128, 0.7652, 0.9367], ["O", 0.2788, 0.9999, 0.8557], ["O", 0.969, 0.5993, 0.8456], ["O", 0.6114, 0.1467, 0.6352], ["O", 0.5853, 0.6691, 0.7583], ["Ba", 0.0736, 0.4198, 0.9375], ["O", 0.9754, 0.9509, 0.5759], ["O", 0.8498, 0.0461, 0.7888], ["O", 0.0952, 0.9533, 0.7559], ["Ba", 0.5127, 0.0129, 0.8755], ["In", 0.4343, 0.9554, 0.7145], ["O", 0.6325, 0.0737, 0.6934], ["O", 0.6537, 0.8285, 0.9662], ["In", 0.1319, 0.9245, 0.7163], ["O", 0.2233, 0.782, 0.7226], ["O", 0.1758, 0.1492, 0.8197], ["O", 0.5759, 0.5972, 0.6321], ["O", 0.1741, 0.3377, 0.5776], ["Ba", 0.3028, 0.6563, 0.7573], ["O", 0.9859, 0.5043, 0.5755], ["O", 0.6645, 0.3439, 0.9672], ["O", 0.2067, 0.8331, 0.9675], ["O", 0.5257, 0.1907, 0.9099], ["O", 0.5174, 0.8515, 0.6231], ["Ba", 0.1526, 0.3247, 0.6991], ["Ba", 0.7732, 0.2344, 0.7304], ["O", 0.2055, 0.6502, 0.8938], ["Ba", 0.2034, 0.93, 0.8012], ["O", 0.1531, 0.3001, 0.7608], ["Ba", 0.0754, 0.1288, 0.6096], ["In", 0.8151, 0.7935, 0.8833], ["In", 0.0037, 0.0787, 0.7591], ["O", 0.75, 0.6023, 0.9071], ["O", 0.1341, 0.8043, 0.5771], ["In", 0.8223, 0.0118, 0.9443], ["In", 0.6873, 0.0455, 0.6036], ["O", 0.3259, 0.1578, 0.5787], ["Ba", 0.5125, 0.3319, 0.6128], ["Ba", 0.9272, 0.26, 0.8717], ["O", 0.3619, 0.1067, 0.7165], ["In", 0.8185, 0.274, 0.6534], ["O", 0.3038, 0.6264, 0.9684], ["Ba", 0.7206, 0.2134, 0.8059], ["Ba", 0.1082, 0.6498, 0.6765], ["O", 0.1105, 0.0776, 0.6919], ["Ba", 0.4092, 0.8009, 0.9363], ["In", 0.8103, 0.9032, 0.8222], ["O", 0.4294, 0.3937, 0.6849], ["O", 0.2767, 0.7538, 0.8348], ["In", 0.518, 0.6855, 0.5998], ["O", 0.8821, 0.4884, 0.6411], ["O", 0.5179, 0.951, 0.7536], ["O", 0.3277, 0.1409, 0.9687], ["O", 0.8492, 0.1076, 0.6384], ["O", 0.8519, 0.1721, 0.5779], ["O", 0.2001, 0.292, 0.8807], ["Ba", 0.3178, 0.9506, 0.6099], ["O", 0.6956, 0.4419, 0.7969], ["O", 0.5233, 0.0131, 0.9669], ["In", 0.6405, 0.6455, 0.9394], ["O", 0.5166, 0.0142, 0.5773], ["O", 0.1669, 0.3148, 0.9673], ["O", 0.8083, 0.6679, 0.9668], ["O", 0.3317, 0.928, 0.6714], ["In", 0.4353, 0.6798, 0.8325], ["In", 0.1474, 0.7701, 0.8673], ["O", 0.2869, 0.1468, 0.638], ["O", 0.9856, 0.9922, 0.9644], ["O", 0.9912, 0.3413, 0.8201], ["O", 0.4967, 0.4954, 0.9668], ["O", 0.8296, 0.0074, 0.734], ["O", 0.9887, 0.523, 0.9677], ["O", 0.9039, 0.0062, 0.8582], ["O", 0.5221, 0.5204, 0.5771], ["O", 0.2274, 0.5044, 0.6599], ["O", 0.2904, 0.5319, 0.8042], ["Ba", 0.4955, 0.4005, 0.7573], ["O", 0.4379, 0.562, 0.9153], ["In", 0.3278, 0.1487, 0.6767], ["In", 0.6525, 0.1928, 0.9421], ["Ba", 0.8625, 0.623, 0.5965], ["O", 0.3369, 0.6657, 0.5781], ["O", 0.5972, 0.8549, 0.8124], ["In", 0.4436, 0.5761, 0.6638], ["In", 0.1513, 0.3083, 0.8034], ["Ba", 0.1313, 0.4871, 0.6091], ["Ba", 0.6059, 0.3954, 0.8772], ["O", 0.835, 0.1806, 0.9676], ["O", 0.0882, 0.6523, 0.7817], ["O", 0.7337, 0.8496, 0.9156]]}, "definitions": "The barrier for holes is the channel's valence edge less the insulator's, and that for electrons is the insulator's conduction edge less the channel's. By our own rule, the glass's valence edge passes over one filled level for every 20 anions, which in oxides usually puts it 0.2 to 0.7 eV under the highest, and with nitrogen can put it further. Its conduction edge passes over up to as many empty levels that are spread over fewer than ten atoms.", "notes_on_the_results": {"known_limit": "Against 12 measured cases on GaN and SiC, ten of this method's conduction edges were within about 0.8 eV, as often high as low. MgO's was about 3 eV too low, and that of an oxide of Al and Ti 1.5 eV too high. So a change in the barrier for electrons between insulators was no better than predicting none. "}, "run_times": ["r²SCAN and HSE06 on the channel's crystal (8 atoms): 8 s on 16 vCPUs (Intel Xeon).", "melt, quench and vibrations of the glass with PET-MAD, 6 runs (99 atoms): 1,519 to 2,910 s each on 4 vCPUs (AMD EPYC).", "r²SCAN relaxation of the glass in the DFT code, 6 runs (99 atoms): 321 to 1,071 s each on 16 vCPUs (AMD EPYC, Intel Xeon).", "levels of the glass in the DFT code, once with HSE06 and twice with dielectric-dependent PBE0, 6 runs (99 atoms): 305 to 490 s each on 16 vCPUs (AMD EPYC).", "melt and quench of the insulator on the channel with PET-MAD, 10 runs (279 atoms): 739 to 1,458 s each on 16 vCPUs (AMD EPYC, Intel Xeon).", "r²SCAN relaxation of the stack in the DFT code, 10 runs (375 atoms): 306 to 617 s each on 16 vCPUs (AMD EPYC, Intel Xeon)."]}